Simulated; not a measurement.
{"formula": "Li3SmTb2Te6", "space_group": "C2/m", "property": "band gap", "method": {"name": "HSE06, without phonons or spin–orbit coupling, but for the values that name the coupling", "program": "our DFT code", "known_error": "In our tests on six semiconductors with 4f electrons in the core, HSE06's gap was narrower than the measured one, mostly an edge of absorption, by 0.35 eV on average and by up to 0.6."}, "notes": ["HSE06's band edges were sought on its k-mesh, at points where the ground state's bands lie at or near their edges, and where its own levels pointed to a narrower gap. So a place that symmetry doesn't fix is usually taken from those bands, and is only rough.", "Real 4f levels can lie within the gap, and absorb light below it.", "Coordinates of k are in the reciprocal axes of the conventional cell.", "The remaining notes are on the crystal's structure and ground state.", "Sm and Tb are calculated as trivalent, with their 4f electrons held in the core, so those moments and levels are left out. Their PAW files are pslibrary's, regenerated with an added f projector that was set by agreement with VASP.", "Sm's empty 4f level may really lie below the conduction band, and narrow the gap.", "The ground state's values with spin–orbit coupling are our DFT code's without it, plus the changes that VASP finds in r²SCAN, since our DFT code can't add it with our PAW files that hold 4f electrons in the core."], "caution": "The crystal's structure or ground state is in some doubt; see the notes after the results.", "values": {"band_gap_eV": 1.44, "gap_type": "indirect", "valence_top_at": "Γ", "conduction_bottom_at": "zone-boundary point k = (0.5, 0.5, −0.5)", "least_direct_gap_eV": 2.15, "least_direct_gap_at": "near k = (0, 0.74, 0)", "band_gap_with_spin_orbit_eV": 1.17, "least_direct_gap_with_spin_orbit_eV": 2.03}, "structure": {"cell": {"a": 7.535, "b": 13.046, "c": 7.46, "beta": 109.64}, "sites": [["Li", "2a", 0, 0, 0], ["Li", "4g", 0, 0.3339, 0], ["Sm", "2d", 0, 0.5, 0.5], ["Tb", "4h", 0, 0.1667, 0.5], ["Te", "4i", 0.2486, 0, 0.7573], ["Te", "8j", 0.2459, 0.1685, 0.2432]], "relaxed_in": "r²SCAN+rVV10", "starting_structure": "a calculated one from the Alexandria database"}, "ground_state": {"method": "r²SCAN+rVV10", "program": "our DFT code", "energy_above_hull_meV_per_atom": 0, "band_gap_eV": 1.13, "band_gap_with_spin_orbit_eV": 0.86, "magnetic_order_without_4f_moments": "none"}, "notes_on_the_results": {"notes": ["The gap with spin–orbit coupling is HSE06's, less the 0.27 eV that the coupling takes from the gap in VASP's r²SCAN on this structure. That is only an estimate, and may be too wide, since VASP's band edges weren't searched for. The least direct gap with it is estimated in the same way. The coupling can't be added in our DFT code, since our PAW files with 4f electrons in the core are only scalar-relativistic.", "The remaining notes are on the crystal's structure and ground state.", "The ground state's band edges weren't searched for again with spin–orbit coupling, so its gap with that may be too wide."]}, "run_times": {"this_property": ["Our DFT code, HSE06 single point with band energies (12 atoms, 40 k-points, bands at 2 k-points): 4.5 min on 16 vCPUs (Intel Xeon)."]}}